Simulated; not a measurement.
{"subject": "A step of wet etching: the Ge–H bond of Ge(GeH₃)₃–H, attacked in water by peracetic acid, as an oxidant, with 3 further water molecules", "context": "The cluster is a free molecule that stands for one site of germanium, with no lattice to hold it. The etchant is met in mixtures of HF, H₂O₂ and acetic acid. Clusters and etchants are crossed systematically, so this needn't be a workable etch, and one step's rate isn't a film's etch rate.", "cluster_smiles": "[GeH3][Ge:1]([GeH3])([GeH3])[H:2]", "etchant_smiles": "[OH:3][O:4]C(C)=O", "numbered_atoms": "1 is the centre, 2 leaves it, and 3 or an atom like it attacks, and parts from 4. Protons on N, O, S and halogens are free to move, so the names are of the starting forms.", "total_charge": 0, "method": {"search": "A learned potential (OrbMol-v2), with a correction for the solvent that we fitted to DFT, searched at random for the complexes, intermediates and saddles, with protons passing directly or by way of the other molecules. It kept only paths on which the named etchant breaks the named bond, though a water may bind the centre too, and which leave the cluster's other bonds whole. So an attack by another of the molecules, on another bond or on a capping group may be faster. Most of that search ran on a quicker network that we taught to copy the potential, which then refined the lowest. All structures are closed shells, so no path by way of radicals, or of the solid's own electrons and holes, was searched.", "structures_and_vibrations": "B3LYP-D4 in PySCF, in a C-PCM continuum of water with SMD's radii (but at least 2 Å for metals), then converged the lowest candidates, followed each saddle downhill to both its ends by relaxations in short steps, and gave the vibrations, by differences of its forces. Its basis is def2-SVP on H to F, and def2-TZVP on heavier atoms without the main groups' f functions, with diffuse functions on N, chalcogens and halogens. Every structure, vibration and energy here is from DFT or beyond. ", "energies": "Final energies are single points by PySCF, in the def2-TZVPD basis with density fitting, in SMD's continuum of water at 25 °C, with SMD18's radii for Br and I and at least 2 Å for each metal. Elements past Kr have def2's scalar-relativistic core potentials, and there is no other relativity, no spin–orbit coupling and no counterpoise correction. The second continuum is C-PCM, with 1.2 times the van der Waals radii (1.32 Å for H, and at least 2.4 Å for metals) and no surface tensions. The values in a vacuum are on the same structures. There most ions with two or more negative charges don't bind their last electrons, which only the basis holds in. CCSD(T) is a composite estimate of its basis limit in a vacuum, with ωB97M-V's solvation energy added: Hartree–Fock in quadruple zeta, MP2's correlation extrapolated from triple and quadruple zeta (both by PySCF), and Psi4's DLPNO-CCSD(T) less its local MP2 in triple zeta, with its normal cut-offs, but for a tight one on pairs and looser ones on triples. The bases are jun-cc-pV(n+d)Z for H, B to F and Al to Cl, cc-pwCVnZ for the d block, and aug-cc-pwCVnZ less its highest diffuse shell for the heavier p block, with core potentials from Cu on. The d block's outer cores and the heavier p block's d shells are correlated, and other cores are frozen. On 14 small reactions of ours, the local approximation was 0.014 eV (0.6% of their mean size) from canonical CCSD(T) on average, and at most 0.04 eV (3%), and bound every complex a little too weakly.", "charges_and_bond_orders": "Charges, Wiberg's bond orders (both in intrinsic atomic orbitals) and frontier levels are ωB97M-V's in SMD. Atoms are numbered by their lines in that point's own structure, and angles are in degrees.", "free_energies": "A free energy adds to each method's energy the zero-point and thermal terms of a rigid rotor and harmonic oscillator, with Grimme's free-rotor entropy for soft modes, at 1 mol/L. Each state is the lowest arrangement that was found for it, with no symmetry number or entropy of conformers, so values are for one bond. Changes of conformer and of hydrogen bonds, the moves of protons away from an intermediate's centre or within the reactants' and products' complexes, and a metal's uptake of water are all taken to be fast.", "barriers_and_rates": "The barrier is the largest rise in free energy along the path, from the separate reactants, their complex, or any intermediate that is reached before that rise's top. B3LYP-D4, with estimated thermal terms, judges which minima off the path are so reached. But where such a minimum seemed deep enough to raise the barrier, and its way in lay within about 30 kJ/mol of that top, ωB97M-V at 25 °C settles it for all methods. Every method's barrier is along the path that is lowest by ωB97M-V, which needn't be its own lowest. Rates are Eyring's, with no tunnelling or recrossing. The continuum is that of pure water at 25 °C at every temperature, which is a rough stand-in for a hot or concentrated bath, and its own entropy is counted in the energy. Bringing molecules together costs a gas's entropy here, so a barrier from the separate reactants probably grows too fast with temperature, by roughly 15 kJ/mol in 100 K, and these rates give no reliable activation energy."}, "known_errors": "These calculations missed their check against measurements, in every method. On 31 measured rates of molecules in water, ωB97M-V's barriers are 13 kJ/mol (17%) off on average, which is over a hundredfold in rate. It orders 49 of 53 clearly different pairs of molecules' rates rightly, but its differences are about as far off as the measured ones are large. Against 19 etch rates of Si, Ge and their compounds, each taken as one site's barrier, it's 27 kJ/mol (30%) off, and orders only 16 of 21 clear pairs rightly, so it doesn't predict selectivities. Its 22 activation energies are 30 kJ/mol (51%) too low on average. No molecule tested an oxidation, fluoride's attack on Si, or any bond of Si or Ge but Si–O, and nothing tested HfO₂, ZrO₂, a low-k film or any III–V compound but AlN. For bonds of Ge, ωB97M-V rightly makes SiGe slower than Si in TMAH, but with a barrier 40 kJ/mol (46%) too high. That of Ge in H₂O₂ is 57 (83%) too high, which wrongly makes it slower than Si there, though it really etches far faster. In our oxidations by peroxides, ωB97M-V is on average 14 kJ/mol (about 12% of the barrier) above CCSD(T) at 100 highest saddles whose O–O is over 1.7 Å, by up to 49, but on average level with it at 292 shorter ones. So a barrier with a long O–O is probably too high, and its choice between two mechanisms with unlike O–O lengths is unreliable. The products' complex is the lowest oxidised form that was found, which may lie further steps beyond the last saddle. In our own tests, three new searches in place of the one, with an earlier and less thorough way of following them up, moved 102 barriers by 4 kJ/mol (6%) on average, 13 of them by over 10, and by at most 26. Converging and vibrating the structures again in a triple-zeta basis on every atom moved 21 smaller cases' barriers by 1.2 kJ/mol (1.4%) on average, and by at most 4. The forces leave out the grid's response. Adding it, on a finer grid, moved 34 structures' free energies by 0.3 kJ/mol on average (0.4% of a typical barrier), and by at most 3.", "separate_reactants": {"about": "The zero of every level is the cluster alone at 1 mol/L, and the etchant together with its waters at 1 mol/L, each in the continuum.", "cluster": {"centre": "Ge2", "centre's_charge": 0.02, "centre's_neighbours": [{"atoms": "Ge2–H8", "group": "H, which leaves", "length_ang": 1.548, "bond_order": 0.96, "charge": -0.07}, {"atoms": "Ge2–Ge1", "group": "GeH₃", "length_ang": 2.437, "bond_order": 0.99, "charge": 0.28, "angle_from_the_leaving_atom": 109}, {"atoms": "Ge2–Ge3", "group": "GeH₃", "length_ang": 2.438, "bond_order": 0.99, "charge": 0.28, "angle_from_the_leaving_atom": 109}, {"atoms": "Ge2–Ge4", "group": "GeH₃", "length_ang": 2.438, "bond_order": 0.99, "charge": 0.28, "angle_from_the_leaving_atom": 109}], "highest_filled_eV": -9.278, "lowest_empty_eV": 1.232}, "etchant_with_its_waters": {"molecules": "C₂H₄O₃ + 3 H₂O", "highest_filled_eV": -11.032}}, "mechanism": "oxidation in one step", "lowest_path_found": [{"point": "the reactants' complex", "molecules": "C₂H₄O₃ + Ge₄H₁₀ + 3 H₂O", "free_energy_at_25_C_kJ_per_mol": {"ωB97M-V": 18.5, "PBE0-D3(BJ)": 18.5, "r²SCAN-D4": 21.8, "LC-ωPBE-D3(BJ)": 15.5, "ωB97M-V in C-PCM": 37.5}, "energy_without_thermal_terms_by_ωB97M-V_kJ_per_mol": -36.6, "centre": "Ge2", "centre's_charge": 0.01, "centre's_neighbours": [{"atoms": "Ge2–H5", "group": "H, which leaves", "length_ang": 1.542, "bond_order": 0.96, "charge": -0.07}, {"atoms": "Ge2–Ge1", "group": "GeH₃", "length_ang": 2.435, "bond_order": 0.99, "charge": 0.29, "angle_from_the_leaving_atom": 109}, {"atoms": "Ge2–Ge3", "group": "GeH₃", "length_ang": 2.437, "bond_order": 0.99, "charge": 0.28, "angle_from_the_leaving_atom": 108}, {"atoms": "Ge2–Ge4", "group": "GeH₃", "length_ang": 2.437, "bond_order": 0.99, "charge": 0.28, "angle_from_the_leaving_atom": 110}]}, {"point": "saddle 1", "what": "Between the two ends of its descents, Ge2–O6 forms, H5–O10 forms, Ge2–H5 breaks and O6–O7 breaks.", "unstable_mode_per_cm": "784i", "that_mode_mostly_changes": ["Ge2–H5", "O6–O7", "Ge2–O6"], "free_energy_at_25_C_kJ_per_mol": {"ωB97M-V": 117.7, "PBE0-D3(BJ)": 89.2, "r²SCAN-D4": 58.3, "LC-ωPBE-D3(BJ)": 135.0, "ωB97M-V in C-PCM": 137.2}, "energy_without_thermal_terms_by_ωB97M-V_kJ_per_mol": 70.7, "centre": "Ge2", "centre's_charge": 0.06, "centre's_neighbours": [{"atoms": "Ge2–H5", "group": "H, which leaves", "length_ang": 1.632, "bond_order": 0.69, "charge": 0.02}, {"atoms": "Ge2–Ge1", "group": "GeH₃", "length_ang": 2.441, "bond_order": 0.98, "charge": 0.3, "angle_from_the_leaving_atom": 103}, {"atoms": "Ge2–Ge3", "group": "GeH₃", "length_ang": 2.438, "bond_order": 0.98, "charge": 0.3, "angle_from_the_leaving_atom": 105}, {"atoms": "Ge2–Ge4", "group": "GeH₃", "length_ang": 2.44, "bond_order": 0.98, "charge": 0.29, "angle_from_the_leaving_atom": 108}, {"atoms": "Ge2–O6", "group": "OH(O)", "length_ang": 3.0, "bond_order": 0.1, "charge": -0.43, "hydrogen_bonds_accepted": 0, "angle_from_the_leaving_atom": 11}], "other_changing_bonds": [{"atoms": "O6–O7", "length_ang": 1.716, "bond_order": 0.66}], "other_imaginary_modes_counted_as_real_per_cm": ["4i"]}, {"point": "the products' complex", "molecules": "Ge₄H₁₀O + C₂H₄O₂ + 3 H₂O", "free_energy_at_25_C_kJ_per_mol": {"ωB97M-V": -340.3, "PBE0-D3(BJ)": -340.1, "r²SCAN-D4": -334.9, "LC-ωPBE-D3(BJ)": -343.4, "ωB97M-V in C-PCM": -325.4}, "energy_without_thermal_terms_by_ωB97M-V_kJ_per_mol": -399.0, "centre": "Ge2", "centre's_charge": 0.42, "centre's_neighbours": [{"atoms": "Ge2–H5", "group": "H(O), which leaves", "length_ang": 2.865, "bond_order": 0, "charge": 0.38}, {"atoms": "Ge2–Ge1", "group": "GeH₃", "length_ang": 2.444, "bond_order": 0.96, "charge": 0.28}, {"atoms": "Ge2–Ge3", "group": "GeH₃", "length_ang": 2.439, "bond_order": 0.97, "charge": 0.29}, {"atoms": "Ge2–Ge4", "group": "GeH₃", "length_ang": 2.445, "bond_order": 0.96, "charge": 0.27}, {"atoms": "Ge2–O6", "group": "OH", "length_ang": 1.867, "bond_order": 0.69, "charge": -0.79, "hydrogen_bonds_accepted": 1}], "imaginary_modes_counted_as_real_per_cm": ["5i"]}], "barrier": {"at_25_C_kJ_per_mol": {"ωB97M-V": 117.7, "PBE0-D3(BJ)": 89.2, "r²SCAN-D4": 58.3, "LC-ωPBE-D3(BJ)": 135.0, "ωB97M-V in C-PCM": 137.2}, "range_over_the_methods_kJ_per_mol": 78.9, "that_range_as_percent_of_ωB97M-V's_barrier": 67, "by_ωB97M-V_it_runs": "from the separate reactants to saddle 1", "its_parts_by_ωB97M-V_kJ_per_mol": {"energy_in_a_vacuum": 92.2, "the_continuum": -21.5, "zero_point_energy": -3.4, "thermal_enthalpy": 2.9, "minus_T_times_entropy": 47.6}, "the_same_rise_by_the_structures'_B3LYP-D4_kJ_per_mol": 81.8}, "rates": [{"celsius": 25, "barrier_by_ωB97M-V_kJ_per_mol": 117.7, "log10_of_the_rate_per_second_with_1_mol_per_L_of_etchant": {"ωB97M-V": -7.8, "PBE0-D3(BJ)": -2.8, "r²SCAN-D4": 2.6, "LC-ωPBE-D3(BJ)": -10.9, "ωB97M-V in C-PCM": -11.2}, "log10_of_the_dilute_rate_constant_from_the_separate_reactants_by_ωB97M-V_L_per_mol_s": -7.8}, {"celsius": 80, "barrier_by_ωB97M-V_kJ_per_mol": 127.1, "log10_of_the_rate_per_second_with_1_mol_per_L_of_etchant": {"ωB97M-V": -5.9, "PBE0-D3(BJ)": -1.7, "r²SCAN-D4": 2.9, "LC-ωPBE-D3(BJ)": -8.5, "ωB97M-V in C-PCM": -8.8}}], "net_reaction": {"about": "That bond's reaction with the neutral reagent, between separate molecules in the continuum with no explicit water, each at 1 mol/L but for water, which is pure. The path's own products may differ from these, as by taking up water. Against eight measured equilibria, ωB97M-V's net reactions are 28 kJ/mol (109%) too favourable for the four in which HF replaces a borate's OH, and 6 (47%) off on average for the rest.", "smiles": "CC(=O)OO + [GeH3][GeH]([GeH3])[GeH3] >> CC(=O)O + [OH][Ge]([GeH3])([GeH3])[GeH3]", "free_energy_at_25_C_kJ_per_mol": {"ωB97M-V": -351.7, "PBE0-D3(BJ)": -344.7, "r²SCAN-D4": -339.4, "LC-ωPBE-D3(BJ)": -352.5, "CCSD(T)": -358.4, "ωB97M-V in C-PCM": -341.2}, "energy_without_thermal_terms_by_ωB97M-V_kJ_per_mol": -358.1}, "starts_in_the_search": 8373, "doubts": ["Some of these results are doubtful; see the notes after them."], "series": ["Ge–H, with H or GeH₃ on the centre, in which what changes is the number of GeH₃ groups on the centre", "Ge–H, with OH or GeH₃ on the centre, in which what changes is the number of GeH₃ groups on the centre", "Ge–H, with F or GeH₃ on the centre, in which what changes is the number of GeH₃ groups on the centre", "Ge–H, with SiH₃ or GeH₃ on the centre, in which what changes is the number of GeH₃ groups on the centre", "M–H with three M′H₃ groups, in which what changes is the elements M and M′", "Ge(GeH₃)₃–H with each etchant"], "structures_ang": {"the separate cluster": ["Ge -1.952 -0.707 1.010", "Ge -0.328 0.468 -0.377", "Ge 1.312 1.591 1.034", "Ge 0.790 -1.099 -1.873", "H -2.678 0.264 1.966", "H -1.239 -1.776 1.866", "H -3.017 -1.417 0.147", "H -1.069 1.530 -1.226", "H 0.633 2.601 1.985", "H 2.067 0.556 1.895", "H 2.350 2.356 0.183", "H 1.827 -0.380 -2.762", "H 1.528 -2.177 -1.052", "H -0.224 -1.810 -2.795"], "the reactants' complex": ["Ge 3.224 1.411 -0.416", "Ge 1.515 -0.291 -0.078", "Ge 1.970 -2.265 -1.433", "Ge 1.419 -0.939 2.270", "H 0.156 0.285 -0.522", "O -2.899 0.028 1.025", "O -1.863 0.748 1.696", "C -1.502 1.881 1.057", "C -0.445 2.609 1.827", "O -1.979 2.240 -0.001", "O -2.867 0.862 -2.274", "O -1.779 -2.157 0.147", "O -1.597 -1.554 -2.487", "H 4.609 0.871 -0.002", "H 3.302 1.839 -1.898", "H 2.928 2.668 0.430", "H 3.459 -2.663 -1.342", "H 1.634 -2.004 -2.919", "H 1.124 -3.467 -0.962", "H 0.236 -1.896 2.534", "H 2.719 -1.682 2.648", "H 1.276 0.276 3.207", "H -2.634 1.273 -1.413", "H 0.505 2.496 1.281", "H -0.703 3.677 1.855", "H -0.326 2.213 2.842", "H -2.413 -0.809 0.710", "H -3.823 0.712 -2.227", "H -0.907 -2.316 0.542", "H -1.611 -1.990 -0.818", "H -0.704 -1.394 -2.830", "H -2.025 -0.661 -2.450"], "saddle 1": ["Ge 2.481 -3.150 0.395", "Ge 1.996 -0.794 -0.017", "Ge 3.275 0.722 1.401", "Ge 2.120 -0.183 -2.376", "H 0.447 -0.638 0.472", "O -0.661 -0.049 1.159", "O -2.052 0.572 1.951", "C -3.162 0.138 1.414", "C -4.386 0.603 2.173", "O -3.245 -0.573 0.414", "O -0.129 2.302 0.112", "O -1.686 -0.852 -1.835", "O -1.122 1.779 -2.361", "H 1.547 -4.046 -0.444", "H 3.942 -3.452 0.002", "H 2.287 -3.486 1.887", "H 4.785 0.533 1.147", "H 2.984 0.447 2.890", "H 2.904 2.186 1.085", "H 1.071 -0.951 -3.204", "H 1.901 1.331 -2.565", "H 3.526 -0.548 -2.898", "H -0.430 0.867 0.780", "H -4.140 1.298 2.985", "H -5.073 1.082 1.459", "H -4.885 -0.287 2.588", "H 0.834 2.401 0.047", "H -0.446 2.179 -0.821", "H -0.830 -1.262 -1.638", "H -0.393 1.800 -3.001", "H -1.320 0.815 -2.237", "H -2.140 -0.784 -0.962"], "the products' complex": ["Ge -1.117 3.084 1.578", "Ge -1.511 0.994 0.373", "Ge -3.111 -0.489 1.463", "Ge -1.832 1.234 -2.038", "H 0.111 -1.270 -0.301", "O 0.088 0.045 0.543", "O 0.040 -2.137 -0.839", "C 0.791 -2.137 -1.924", "C 0.615 -3.361 -2.776", "O 1.552 -1.215 -2.217", "O 2.249 1.040 -0.707", "O 3.677 0.489 1.613", "O 1.293 0.120 2.984", "H -0.025 3.914 0.872", "H -2.411 3.919 1.646", "H -0.647 2.771 3.014", "H -2.699 -0.728 2.929", "H -4.513 0.150 1.435", "H -3.164 -1.846 0.732", "H -1.923 -0.157 -2.697", "H -0.642 1.996 -2.655", "H -3.130 2.012 -2.333", "H 2.151 0.238 -1.265", "H 0.694 -4.267 -2.157", "H -0.398 -3.345 -3.210", "H 1.358 -3.382 -3.582", "H 0.839 0.539 0.114", "H 2.868 0.795 0.020", "H 4.166 -0.347 1.650", "H 2.879 0.343 2.179", "H 0.988 0.938 3.406", "H 0.764 0.061 2.149"]}, "notes_on_the_results": {"doubts": ["The structures' own method gives a barrier 36 kJ/mol lower, so ωB97M-V's own saddle may lie elsewhere."]}, "run_times": ["search by a learned potential (OrbMol-v2) plus a model of solvation (32 atoms): 1,604 s on 32 vCPUs (AMD EPYC).", "convergence of saddles, with the descents to their ends, by B3LYP-D4 in C-PCM water, in PySCF (32 atoms): 1,915 s on 16 vCPUs (Intel Xeon).", "relaxation of the lowest candidates by B3LYP-D4 in C-PCM water, in PySCF, 2 runs (32 atoms): 731 to 941 s each on 16 vCPUs (AMD EPYC).", "vibrations by B3LYP-D4 in C-PCM water, in PySCF, 3 runs (32 atoms): 1,227 to 1,659 s each on 32 vCPUs (AMD EPYC).", "search by a learned potential (OrbMol-v2) plus a model of solvation, 3 runs (14 to 18 atoms): 23 to 634 s each on 16 vCPUs (AMD EPYC).", "relaxation of the lowest candidates by B3LYP-D4 in C-PCM water, in PySCF, 2 runs (14 to 15 atoms): 34 to 80 s each on 8 vCPUs (AMD EPYC, Intel Xeon).", "vibrations by B3LYP-D4 in C-PCM water, in PySCF, 3 runs (14 to 18 atoms): 192 to 257 s each on 16 vCPUs (AMD EPYC).", "relaxation of the lowest candidates by B3LYP-D4 in C-PCM water, in PySCF, 3 runs (8 to 18 atoms): 30 to 246 s each on 4 vCPUs (AMD EPYC).", "search by a learned potential (OrbMol-v2) plus a model of solvation, 2 runs (8 to 9 atoms): 22 to 279 s each on 4 vCPUs (AMD EPYC).", "vibrations by B3LYP-D4 in C-PCM water, in PySCF, 2 runs (8 to 9 atoms): 50 to 58 s each on 4 vCPUs (AMD EPYC).", "def2-TZVPD single points in PySCF, in four functionals in SMD water, and in ωB97M-V also in C-PCM and a vacuum, 3 runs (32 atoms): 939 to 1,121 s each on 8 vCPUs (AMD EPYC).", "def2-TZVPD single points in PySCF, in four functionals in SMD water, and in ωB97M-V also in C-PCM and a vacuum, 5 runs (8 to 18 atoms): 44 to 325 s each on 4 vCPUs (AMD EPYC)."]}